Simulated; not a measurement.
{"material": "amorphous SiO₂/largely crystalline HfO₂ with an oxide layer of 50% Ge and 50% Mo", "family": "dipole layers between amorphous silica and largely crystalline hafnia", "design": {"dopant": "Mo", "codopant": "Ge", "share": 50}, "added_cations_1e14_per_cm2": {"Ge": 3.63, "Mo": 3.63}, "method": "Learned potentials made this structure. NEP89 quenched the two films, and PET-MAD relaxed them, and then, with every mass set to 25 u, melted the middle of the stack at 5000 K, held it at 3200 K for 4.5 ps, cooled it to 1400 K in 9 ps and then to 100 K, and relaxed it. r²SCAN at 500 eV (PAW, Γ point, dipole correction) then relaxed it for up to 12 steps, towards 0.12 eV/Å. Atoms tagged 0 stayed where the potentials put them, and those tagged 2 moved as one body. The undoped stacks' and crystalline oxides' values were calculated beforehand in the DFT code, with the same PAW files. A threshold shift is the vacuum step of a blank, which is the same stack with a layer of HfO₂, less this stack's.", "check_against_measurements": "This method missed its check: for six elements, differences between mean shifts were 0.32 V off, where 0.25 was allowed and predicting no change gives 0.44. That supports a large change's direction, and not its size. The other quantities are unchecked. No measured shift was compared for Ge. No measured shift was compared for Mo.", "limits": "There is no silicon channel, gate metal or fixed charge, and the layer was put at the interface by hand. The potentials have no explicit long-range electrostatics. PET-MAD's energies favour large dipoles more than r²SCAN's do, so it probably exaggerates differences between layers. The slab's free faces can set its gap. The melt's height is fixed by an assumed volume for each oxide, which the added thickness mostly repeats.", "note": "This is one small glass. Its step scatters from glass to glass by 0.6 to 1.2 V, depending on the layer, so only the mean of many is a prediction. A state's shares are as the DFT code divides it among the atoms, and another division would give other shares.", "zero_of_the_shifts": "The blank only adds HfO₂ to HfO₂, which should shift nothing, yet its vacuum step lies 0.26 ± 0.05 V from that of the stack with no layer, for an unknown cause. So the zero of these shifts is unsure by about that much, and those from the blank were mostly more negative than the measured ones.", "threshold_shift_of_all_cells_V": {"mean": -0.362, "standard_error": 0.067, "cells": 127, "mean_from_the_stack_with_no_layer": -0.097}, "r2SCAN": {"vacuum_step_hafnia_less_silica_eV": -1.606, "slab_gap_eV": 2.841, "highest_filled_state_shares": {"O": 0.97, "Si": 0.03, "Hf": 0.0, "Ge": 0.0, "Mo": 0.0}, "lowest_empty_state_shares": {"O": 0.35, "Si": 0.02, "Hf": 0.0, "Ge": 0.0, "Mo": 0.62}, "threshold_shift_V": 0.872, "largest_force_left_eV_per_angstrom": 0.04, "dopants": {"Ge": {"effective_coordination_number": 3.97, "oxygen_bond_angstrom": 1.758, "share_of_its_oxygens_on_Si": 0.36, "share_of_its_oxygens_on_Hf": 0.5}, "Mo": {"effective_coordination_number": 3.98, "oxygen_bond_angstrom": 1.798, "share_of_its_oxygens_on_Si": 0.22, "share_of_its_oxygens_on_Hf": 0.67}}, "Si_O_Si_bridges": 41, "oxygens_on_one_Si": 14, "O_O_bonds": 0}, "structure_from_the_learned_potentials": {"cell_angstrom": [10.5, 10.5, 30.0], "elements": "O O Si O O O O O O O Si O O O Si Si O O Si Si O O Si Si O O Si O Si Si O Si Si Si Si Si O Si Si O Si O Si O O O O O Si O O O O O O Si O O O O O O O Si O O Si O O O O O O Hf Hf Hf O O O Hf O O O O O Hf O O O Hf Hf Hf O O O Hf O O O O O Hf O O O O O O O Hf O O O O Hf O Hf O O Hf Hf O O O Hf O O O O O Hf O Hf Hf Hf Hf O Hf O O O Hf O Hf Ge Mo Mo O Ge Ge O O O O O O O Mo Ge O Mo O O O O O O O O O O O", "tags": "1010001011010010111101101000001110001111111110101111000010000010000101112211222121112211111212222121121221212212111112122111222222211112111222211111111111111111111111111111", "positions_angstrom": [[8.57, 8.61, 10.18], [10.096, 2.97, 6.175], [1.206, 9.552, 11.472], [10.276, 7.886, 8.298], [8.275, 9.634, 7.654], [0.673, 5.413, 7.416], [8.794, 2.142, 10.725], [6.567, 9.819, 5.51], [8.268, 4.713, 10.441], [10.226, 9.227, 12.046], [7.968, 6.648, 6.524], [4.107, 4.27, 12.488], [10.433, 0.871, 7.719], [6.603, 4.826, 8.516], [6.851, 6.635, 12.819], [10.237, 1.318, 6.164], [10.331, 5.392, 19.176], [6.307, 1.22, 11.494], [3.457, 9.527, 13.406], [0.506, 5.661, 11.217], [8.426, 7.992, 5.668], [2.105, 10.205, 12.707], [3.187, 5.107, 11.47], [3.906, 7.888, 8.074], [1.796, 5.544, 12.187], [9.047, 0.356, 5.54], [1.273, 0.52, 8.55], [5.052, 3.951, 6.694], [8.095, 9.594, 6.042], [8.754, 8.41, 8.606], [5.849, 3.71, 10.716], [3.643, 8.042, 10.973], [3.14, 2.623, 9.79], [2.573, 0.771, 6.01], [4.541, 2.48, 7.145], [5.128, 10.182, 6.175], [2.038, 8.209, 11.138], [7.777, 1.749, 11.921], [9.089, 8.119, 11.656], [8.879, 4.12, 17.345], [6.717, 4.952, 10.186], [3.921, 6.462, 11.008], [8.141, 7.416, 20.226], [2.9, 4.174, 10.16], [0.078, 4.093, 11.06], [2.347, 10.496, 7.446], [4.318, 8.962, 12.128], [4.578, 6.407, 7.925], [9.344, 3.581, 10.162], [1.039, 6.185, 9.792], [6.508, 6.177, 11.269], [7.729, 2.086, 19.262], [7.896, 7.128, 8.093], [5.435, 1.147, 6.857], [3.135, 2.264, 6.349], [9.962, 4.317, 7.137], [10.384, 5.848, 15.511], [4.354, 2.448, 8.751], [2.32, 7.533, 7.835], [6.473, 6.124, 6.166], [8.878, 5.3, 6.414], [1.109, 0.936, 5.33], [4.129, 8.555, 9.525], [0.96, 6.769, 8.31], [9.624, 3.639, 8.584], [4.681, 8.892, 7.06], [5.628, 5.337, 7.317], [1.826, 1.955, 9.149], [3.78, 10.468, 5.251], [9.852, 6.676, 11.707], [7.228, 3.024, 12.929], [1.049, 10.224, 9.962], [5.676, 5.626, 22.739], [6.93, 2.124, 24.32], [8.764, 4.085, 19.4], [3.567, 0.363, 19.043], [8.399, 5.628, 22.925], [5.676, 2.125, 22.738], [5.638, 0.376, 24.695], [3.15, 7.368, 18.872], [5.637, 7.381, 24.694], [1.691, 7.619, 20.28], [2.388, 2.017, 18.944], [1.798, 0.152, 20.336], [0.384, 3.877, 24.686], [9.515, 7.377, 23.213], [7.844, 5.923, 19.714], [10.153, 9.285, 18.658], [4.557, 4.161, 21.041], [10.344, 2.831, 16.882], [8.497, 5.263, 15.583], [6.932, 9.123, 24.32], [4.313, 10.458, 20.942], [3.151, 2.127, 22.934], [5.679, 9.122, 22.737], [9.513, 3.877, 23.212], [0.384, 0.376, 24.687], [6.992, 7.441, 21.369], [8.4, 9.126, 22.926], [4.744, 8.941, 18.819], [1.386, 3.961, 16.662], [4.263, 7.379, 23.224], [7.434, 8.496, 19.19], [8.08, 7.375, 24.743], [2.825, 3.877, 24.746], [4.503, 7.341, 21.025], [5.637, 3.879, 24.695], [4.987, 2.036, 19.599], [8.078, 3.877, 24.739], [1.675, 9.126, 24.32], [9.858, 3.779, 21.12], [0.383, 7.376, 24.687], [0.296, 8.631, 15.979], [0.344, 0.824, 16.634], [5.915, 5.646, 20.677], [4.298, 0.007, 14.374], [0.706, 1.991, 20.538], [0.426, 5.621, 22.73], [4.847, 6.749, 16.363], [1.677, 5.624, 24.319], [6.932, 5.627, 24.32], [1.894, 3.648, 20.848], [5.21, 6.412, 18.747], [4.384, 0.755, 17.195], [9.514, 0.378, 23.214], [3.148, 9.129, 22.934], [2.824, 0.377, 24.749], [3.149, 5.628, 22.933], [0.423, 2.125, 22.732], [8.08, 0.375, 24.742], [4.264, 0.378, 23.226], [9.858, 0.429, 21.104], [6.258, 7.951, 17.502], [0.446, 9.262, 20.628], [5.735, 9.042, 20.683], [4.265, 3.879, 23.223], [8.453, 0.932, 13.18], [3.427, 3.622, 19.465], [2.731, 5.495, 19.454], [0.425, 9.122, 22.732], [8.396, 2.126, 22.926], [1.677, 2.126, 24.318], [2.823, 7.377, 24.747], [1.012, 5.511, 20.629], [7.791, 2.076, 14.401], [6.552, 2.057, 20.534], [0.676, 9.661, 17.239], [7.428, 6.487, 16.838], [1.534, 5.639, 16.101], [5.301, 0.316, 15.799], [4.892, 2.3, 13.769], [5.413, 6.83, 13.606], [6.71, 1.394, 15.572], [6.149, 9.319, 16.168], [6.889, 0.379, 21.021], [9.575, 7.599, 20.944], [2.353, 9.396, 17.988], [5.594, 4.948, 17.213], [4.073, 6.831, 14.733], [2.86, 5.576, 14.903], [5.078, 2.635, 12.135], [9.057, 3.042, 15.134], [7.766, 5.722, 13.801], [3.635, 1.9, 11.202], [7.147, 3.768, 21.028], [4.066, 4.109, 17.464], [3.096, 8.238, 14.361], [10.234, 2.509, 18.861], [7.769, 8.002, 12.593], [2.102, 6.817, 17.272], [6.46, 4.259, 18.58], [6.406, 4.306, 15.809]]}, "structure_after_r2SCAN": {"cell_angstrom": [10.5, 10.5, 30.0], "elements": "O O Si O O O O O O O Si O O O Si Si O O Si Si O O Si Si O O Si O Si Si O Si Si Si Si Si O Si Si O Si O Si O O O O O Si O O O O O O Si O O O O O O O Si O O Si O O O O O O Hf Hf Hf O O O Hf O O O O O Hf O O O Hf Hf Hf O O O Hf O O O O O Hf O O O O O O O Hf O O O O Hf O Hf O O Hf Hf O O O Hf O O O O O Hf O Hf Hf Hf Hf O Hf O O O Hf O Hf Ge Mo Mo O Ge Ge O O O O O O O Mo Ge O Mo O O O O O O O O O O O", "tags": "1010001011010010111101101000001110001111111110101111000010000010000101112211222121112211111212222121121221212212111112122111222222211112111222211111111111111111111111111111", "positions_angstrom": [[8.592, 8.672, 10.171], [10.096, 2.97, 6.175], [1.25, 9.54, 11.443], [10.276, 7.886, 8.298], [8.275, 9.634, 7.654], [0.673, 5.413, 7.416], [8.804, 2.051, 10.584], [6.567, 9.819, 5.51], [8.22, 4.615, 10.479], [10.286, 9.219, 12.047], [7.968, 6.648, 6.524], [4.021, 4.225, 12.504], [10.433, 0.871, 7.719], [6.603, 4.826, 8.516], [6.904, 6.68, 12.662], [10.237, 1.318, 6.164], [10.458, 5.273, 18.779], [6.229, 1.243, 11.285], [3.539, 9.544, 13.295], [0.469, 5.644, 11.186], [8.426, 7.992, 5.668], [2.172, 10.215, 12.642], [3.136, 5.075, 11.467], [3.906, 7.888, 8.074], [1.747, 5.538, 12.167], [9.047, 0.356, 5.54], [1.273, 0.52, 8.55], [5.052, 3.951, 6.694], [8.095, 9.594, 6.042], [8.754, 8.41, 8.606], [5.75, 3.841, 10.735], [3.663, 7.992, 10.943], [3.14, 2.605, 9.792], [2.573, 0.771, 6.01], [4.541, 2.48, 7.145], [5.128, 10.182, 6.175], [2.066, 8.184, 11.127], [7.725, 1.637, 11.715], [9.123, 8.159, 11.631], [9.004, 3.995, 16.976], [6.713, 4.986, 10.154], [3.918, 6.412, 11.023], [8.254, 7.304, 19.854], [2.855, 4.149, 10.158], [0.038, 4.073, 11.063], [2.347, 10.496, 7.446], [4.381, 8.925, 12.048], [4.578, 6.407, 7.925], [9.328, 3.534, 10.146], [1.042, 6.164, 9.78], [6.57, 6.324, 11.087], [7.832, 1.965, 18.867], [7.896, 7.128, 8.093], [5.435, 1.147, 6.857], [3.135, 2.264, 6.349], [9.962, 4.317, 7.137], [10.481, 5.769, 15.186], [4.354, 2.448, 8.751], [2.32, 7.533, 7.835], [6.473, 6.124, 6.166], [8.878, 5.3, 6.414], [1.109, 0.936, 5.33], [4.153, 8.533, 9.516], [0.96, 6.769, 8.31], [9.624, 3.639, 8.584], [4.681, 8.892, 7.06], [5.628, 5.337, 7.317], [1.822, 1.943, 9.161], [3.78, 10.468, 5.251], [9.821, 6.686, 11.629], [7.287, 2.933, 12.751], [1.066, 10.192, 9.94], [5.773, 5.514, 22.345], [7.028, 2.012, 23.926], [8.878, 3.967, 19.012], [3.671, 0.261, 18.701], [8.496, 5.516, 22.531], [5.774, 2.013, 22.344], [5.736, 0.263, 24.301], [3.279, 7.264, 18.544], [5.734, 7.269, 24.3], [1.799, 7.52, 19.915], [2.49, 1.909, 18.572], [1.894, 0.046, 19.974], [0.481, 3.765, 24.292], [9.612, 7.264, 22.819], [7.983, 5.81, 19.347], [10.277, 9.159, 18.258], [4.664, 4.063, 20.651], [10.498, 2.725, 16.516], [8.602, 5.174, 15.268], [7.03, 9.011, 23.926], [4.418, 10.334, 20.575], [3.248, 2.015, 22.54], [5.776, 9.009, 22.342], [9.61, 3.764, 22.818], [0.482, 0.264, 24.293], [7.104, 7.324, 20.996], [8.498, 9.013, 22.532], [4.869, 8.829, 18.449], [1.511, 3.899, 16.363], [4.36, 7.267, 22.83], [7.567, 8.406, 18.838], [8.177, 7.262, 24.349], [2.922, 3.764, 24.352], [4.604, 7.235, 20.639], [5.734, 3.767, 24.301], [5.087, 1.927, 19.26], [8.175, 3.764, 24.344], [1.773, 9.013, 23.926], [9.972, 3.67, 20.728], [0.48, 7.264, 24.293], [0.406, 8.54, 15.568], [0.504, 0.719, 16.275], [6.05, 5.516, 20.3], [4.444, 0.051, 14.148], [0.816, 1.887, 20.156], [0.524, 5.508, 22.336], [4.927, 6.687, 16.134], [1.774, 5.512, 23.925], [7.029, 5.514, 23.926], [2.007, 3.543, 20.467], [5.376, 6.298, 18.425], [4.543, 0.701, 16.922], [9.611, 0.265, 22.82], [3.246, 9.017, 22.54], [2.921, 0.265, 24.355], [3.246, 5.516, 22.539], [0.52, 2.012, 22.338], [8.177, 0.263, 24.348], [4.362, 0.265, 22.831], [9.955, 0.321, 20.709], [6.392, 7.868, 17.164], [0.537, 9.161, 20.23], [5.853, 8.933, 20.307], [4.362, 3.767, 22.829], [8.392, 0.765, 12.941], [3.529, 3.518, 19.084], [2.846, 5.392, 19.078], [0.523, 9.01, 22.338], [8.494, 2.014, 22.532], [1.775, 2.014, 23.924], [2.92, 7.264, 24.353], [1.12, 5.404, 20.24], [7.909, 1.972, 14.173], [6.673, 1.952, 20.157], [0.807, 9.543, 16.846], [7.555, 6.401, 16.506], [1.61, 5.579, 15.811], [5.478, 0.274, 15.549], [5.022, 2.36, 13.757], [5.476, 6.817, 13.448], [6.904, 1.329, 15.422], [6.286, 9.242, 15.84], [6.994, 0.27, 20.642], [9.687, 7.485, 20.567], [2.484, 9.315, 17.6], [5.718, 4.859, 16.891], [4.129, 6.832, 14.541], [2.94, 5.566, 14.629], [5.091, 2.674, 12.107], [9.235, 2.927, 14.782], [7.819, 5.666, 13.524], [3.642, 1.905, 11.205], [7.269, 3.656, 20.673], [4.194, 4.016, 17.106], [3.202, 8.297, 14.31], [10.34, 2.396, 18.485], [7.807, 8.062, 12.574], [2.162, 6.77, 16.966], [6.588, 4.14, 18.246], [6.554, 4.217, 15.503]]}, "run_times": ["melt and quench of 2 cells with the learned potential PET-MAD, 64 runs (172 atoms): 2,213 to 8,244 s each on 4 vCPUs (AMD EPYC, Intel Xeon).", "r²SCAN relaxation, 128 runs (172 atoms): 115 to 1,035 s each on 16 vCPUs (AMD EPYC, Intel Xeon).", "HSE06 single point, 4 runs (172 atoms): 483 to 725 s each on 16 vCPUs (AMD EPYC, Intel Xeon)."]}